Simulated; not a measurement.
{"formula": "ScHf2Fe3", "space_group": "P4/mmm", "property": "surface energy and work function", "of": {"face": "(1 0 0)", "termination": "half a plane of Fe, with ScHf2 at 1.55 Å beneath it as cut"}, "method": {"name": "r²SCAN on a slab", "program": "dft", "known_error": "In our r²SCAN tests, work functions were 0.2 eV too low on average and up to 0.7 (37 faces of 16 crystals), and five elements' mean surface energies within 21% of measurement; compounds' are untested."}, "notes": ["The slab has no spin, so any moment that Fe would take up at the face is left out.", "The surface stress is rough: in our test on one face of a metal, it went from 0.8 to 1.9 N/m with the mesh and the thickness.", "The cut leaves half of one plane on each side, and a face that ends in a whole plane can have very different values.", "The slab is bare and stoichiometric. A learned potential (PET-OMat) chose its cut and starting positions, from which r²SCAN relaxed it. A reconstruction may have been missed, and no other thickness was tried.", "The values leave out spin–orbit coupling.", "The remaining notes are on the crystal's structure and ground state.", "r²SCAN puts the magnetic metals Cr, Fe and Co too low in energy beside many of their compounds, so one that has been made can seem unstable, most of all where that element is among its competing phases."], "values": {"surface_energy_J_per_m2": 2.87, "work_function_eV": 3.75, "tensile_surface_stress_averaged_over_directions_N_per_m": 0.7, "outer_atoms_move_out_from_slab_middle_A": {"Fe": {"least": -0.26, "greatest": -0.14}}}, "structure": {"cell": {"a": 3.111, "c": 9.35}, "sites": [["Sc", "1a", 0, 0, 0], ["Hf", "2g", 0, 0, 0.331], ["Fe", "1d", 0.5, 0.5, 0.5], ["Fe", "2h", 0.5, 0.5, 0.1732]], "relaxed_in": "r²SCAN", "starting_structure": "a calculated one from the Alexandria database", "slab": {"atoms": 60, "thickness_A": 15.6, "surface_cell": {"a": 3.11, "b": 18.7, "gamma": 90.0}}}, "ground_state": {"method": "r²SCAN", "program": "dft", "energy_above_hull_meV_per_atom": 156, "magnetic_order": "none"}, "notes_on_the_results": {"notes": ["The cut breaks 27.5 Hf–Fe (2.65 to 2.71 Å), 13.7 Sc–Fe (2.73 Å), 10.3 Fe–Fe (3.11 Å), 6.9 Hf–Hf (3.11 Å) and 3.4 Sc–Sc (3.11 Å) bonds per nm², for the two new faces together.", "Another cut of this face gives 2.96 J/m², as the mean of its two sides."]}, "run_times": {"this_property": ["The learned potential PET-OMat, first guess at the structure, which DFT may not use (6 atoms): 21 s on 4 vCPUs (Intel Xeon).", "The learned potential PET-OMat, screening and relaxations of candidate slabs, 3 runs (at most 112 atoms): from 55 s (1 face) to 4.5 min (14 faces) on 16 vCPUs (AMD EPYC), summing to 6.7 min.", "r²SCAN relaxation in a fixed cell, 4 runs (cell with vacuum): from 36 s (12 atoms, 144 k-points, 5 steps) to 3.7 min (30 atoms, 48 k-points, 7 steps) on 16 vCPUs (Intel Xeon), summing to 11 min.", "r²SCAN single point, 4 runs: from 34 s (6 atoms, 2,268 k-points) to 2.2 min (12 atoms, 324 k-points, cell with vacuum) on 4 vCPUs (Intel Xeon), summing to 5.5 min.", "r²SCAN single point, 4 runs: from 26 s (12 atoms, 1,134 k-points) to 3.0 min (30 atoms, 108 k-points, cell with vacuum) on 16 vCPUs (Intel Xeon), summing to 7.5 min.", "Together these used 7.0 vCPU-hours.", "These runs were for 4 cuts of its faces together."]}}